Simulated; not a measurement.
{"formula": "MnB4", "space_group": "Pnnm", "property": "relaxed structure and formation energy", "method": {"name": "r²SCAN", "program": "dft", "known_error": "On magnetic metals in our tests, it missed measured formation enthalpies by 0.08 eV per atom and volumes by 2% on average."}, "notes": ["The hull is built from a list of measured and predicted phases of these elements, in the same method. Most of those were relaxed by a learned potential and then loosely by DFT, which in a few left the potential's cell as it was.", "In our tests the cohesive energies of 22 transition metals missed by 0.4 eV per atom on average, and a compound carries its elements' errors in proportion.", "The states at the Fermi level are averaged over about 0.1 eV.", "A label such as B1 counts that element's sites, in the structure's order.", "The formation energy is relative to antiferromagnetic δ-Mn (lower in r²SCAN than its usual form) and α-rhombohedral B.", "r²SCAN can give a metal moments that are too large, or that the real one lacks, and can choose the wrong order."], "values": {"formation_energy_eV_per_atom": -0.236, "energy_above_hull_meV_per_atom": 0, "cohesive_energy_eV_per_atom": 5.83, "band_gap_eV": 0.0, "states_at_fermi_level_per_eV_per_atom": 0.05, "unenhanced_sommerfeld_coefficient_mJ_per_K2_per_mol_of_atoms": 0.13, "density_g_per_cm3": 4.53, "volume_Å3_per_atom": 7.2, "magnetic_order": "antiferromagnetic", "kind_of_order_is_decided_in_this_method": true, "net_moment_μB_per_formula_unit": 0.0, "dimensions_of_bonding": 3, "is_polar": false, "nearest_neighbours_Å": {"B–B": 1.71, "Mn–B": 2.0}, "neighbours": {"Mn": "12 B at 2.00 to 2.23 Å", "B1": "5 B at 1.71 to 2.07 Å and 3 Mn (1 at 2.11 and 2 at 2.23 Å)", "B2": "4 B (1 at 1.71, 2 at 1.83 and 1 at 1.86 Å) and 3 Mn (1 at 2.00 and 2 at 2.15 Å)"}, "shortest_distances_of_other_pairs_Å": {"Mn–Mn": 2.94}, "lowest_mixture_of_other_formulas": [{"formula": "MnB2", "space_group": "P6/mmm", "share_of_atoms": 0.6, "formation_energy_eV_per_atom": -0.336, "structure_is_from": "the Materials Project"}, {"formula": "B", "share_of_atoms": 0.4}], "energy_above_that_mixture_meV_per_atom": -34}, "measured": ["Measured on MnB4 (C2/m): density 4.45 g/cm³ (X-ray density).", "Measured on MnB4 (monoclinic): density 4.45 g/cm³ (theoretical density).", "Measured on MnB4 (C2/m): volume 7.33 Å³/atom (diffraction)."], "structure": {"cell": {"a": 4.594, "b": 5.336, "c": 2.938}, "sites": [["Mn", "2a", 0, 0, 0], ["B", "4g", 0.1666, 0.3691, 0], ["B", "4g", 0.2345, 0.6835, 0]], "relaxed_in": "r²SCAN", "before_relaxation": {"source": "a calculated one from the Materials Project", "space_group": "P2_1/c", "cell": {"a": 5.422, "b": 5.327, "c": 5.455, "beta": 114.82}, "sites": [["Mn", "4e", 0.2287, 0.0006, 0.2223], ["B", "4e", 0.1352, 0.6871, 0.362], ["B", "4e", 0.1707, 0.1299, 0.8244], ["B", "4e", 0.3367, 0.6293, 0.1582], ["B", "4e", 0.3706, 0.1814, 0.6255]]}}, "notes_on_the_results": {"notes": ["DFT reaches this structure both by itself and after a learned potential has taken the relaxation's first steps. No distortion of lower symmetry was looked for, except any that an order of spins or orbitals brings, so the crystal may be unstable against one.", "The crystal's relaxation began in space group P2_1/c with 20 atoms in the primitive cell, and ended within 0.03 Å of the higher symmetry of space group Pnnm.", "Another structure of this formula, one from the Materials Project in space group Immm, lies 12 meV per atom above the crystal.", "The relaxed crystal is itself among the listed phases, one from the Materials Project, and the Materials Project or the COD lists a sample in that entry's space group, which needn't be the relaxed crystal's.", "Its electrons could fill whole bands, but these overlap the next by at least 1.59 eV."]}, "run_times": {"relaxation_and_ground_state": ["r²SCAN single point, 2 runs (20 atoms, 72 k-points, spin-polarised): 35 to 53 s each on 4 vCPUs (AMD EPYC).", "r²SCAN single point, 35 runs: from 4 s (20 atoms, 300 k-points, light settings) to 1.9 min (40 atoms, 144 k-points, spin-polarised, light settings) on 16 vCPUs, summing to 21 min.", "r²SCAN relaxation, 6 runs (20 atoms): from 11 s (5×5×5 k-mesh, 2 steps) to 3.3 min (256 k-points, spin-polarised, 9 steps) on 16 vCPUs, summing to 10 min.", "r²SCAN single point with band energies (10 atoms, 1,232 k-points, bands at 756 k-points, spin-polarised): 20 s on 16 vCPUs (AMD EPYC).", "Together these used 8.4 vCPU-hours."]}}